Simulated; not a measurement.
{"formula": "Ca2ScAlO", "space_group": "P4/mmm", "property": "orbital make-up of the electronic states", "method": {"name": "r²SCAN, with Löwdin's projections of the states", "program": "our DFT code", "known_error": "In our tests on 61 crystals, our DFT code and VASP agreed within 0.05 eV on a centre and 1 point on a share nine times in ten, but another choice of orbitals often changes a share by 10 to 60% of itself, and typically moves a centre by 0.1 eV, or by 0.3 for an early metal's d and 0.7 for a metal's p."}, "notes": ["Our DFT code projects the states on free atoms' orbitals, made orthogonal by Löwdin's method, and our own script averages over energy, so counts and shares are approximate.", "A shell's centre is the mean energy of the middle 80% of its filled states, over all its element's atoms, and its marks are the means around their 10% and 90% points. Its count includes its share of the bonds, so a formally empty shell has one too.", "What a shell has below the lowest energy that is counted, as in the 2s bands of N, O and F, is left out, so its count can be short.", "Energies are from the Fermi level, and states are counted down to −12 eV. A shell may have gaps between its marks, so its centre is a mean and needn't be a level. Weight in a distant band can pull a mark far out, and the centre too.", "Densities of states are of both spins, and are converged to about 5%, except beside narrow peaks and in dips. Those at the Fermi level are averaged over about 0.1 eV, so beside a steep edge they take in its tail.", "The rest of the states lies in shells that aren't named, such as most elements' outer s, or in no orbital, as between the atoms. Most metals' empty p shells aren't projected on, so their neighbours' counts and shares take in part of that weight.", "The empty d shell of Ca is projected on for the shares, and not for the counts.", "The d shells of Ca and Sc are wide enough to take in part of the neighbours' states, so their weight in the filled states and at the Fermi level can be too high."], "values": {"filled_shells": {"Sc 3d": {"electrons_per_atom": 1.7, "centre_eV": -1.93, "lower_mark_eV": -5.7, "upper_mark_eV": -0.3}, "Al 3p": {"electrons_per_atom": 3.4, "centre_eV": -1.27, "lower_mark_eV": -2.4, "upper_mark_eV": -0.4}, "O 2p": {"electrons_per_atom": 5.2, "centre_eV": -5.64, "lower_mark_eV": -6.3, "upper_mark_eV": -5.0}}, "states_at_the_fermi_level_per_eV_per_atom": 0.22, "mean_states_per_eV_per_atom_in_ranges_from_the_fermi_level": {"−1.5 to 0 eV": 0.52, "−0.3 to 0 eV": 0.34, "0 to 0.3 eV": 0.26, "0 to 1.5 eV": 0.77}, "shares_at_the_fermi_level_percent": {"Sc 3d": 42, "Ca 3d": 35, "Al 3p": 19, "the rest": 3}, "states_at_the_fermi_level_per_eV_per_atom_of_its_element": {"Ca 3d": 0.19, "Sc 3d": 0.47, "Al 3p": 0.22, "O 2p": 0.002}}, "structure": {"cell": {"a": 4.727, "c": 4.522}, "sites": [["Ca", "2e", 0, 0.5, 0.5], ["Sc", "1a", 0, 0, 0], ["Al", "1c", 0.5, 0.5, 0], ["O", "1b", 0, 0, 0.5]], "relaxed_in": "r²SCAN", "starting_structure": "a calculated one from the Alexandria database"}, "ground_state": {"method": "r²SCAN", "program": "our DFT code", "energy_above_hull_meV_per_atom": 81, "magnetic_order": "none"}, "notes_on_the_results": {"notes": ["Within 1.5 eV of the Fermi level the density of states, per eV and atom and averaged over about 0.1 eV, is highest (1.49) at +1.45 eV. Within 1.5 eV of the Fermi level it is lowest (0.19) at +0.05 eV."]}, "run_times": {"this_property": ["Our DFT code, r²SCAN single point with density of states, 2 runs (5 atoms, 8×8×8 k-mesh, 2,940-point k-mesh for the density of states): 21 s each on 4 vCPUs (Intel Xeon).", "Of these, the runs added for the analysis of the shells (methods run: r²SCAN) used 84 vCPU-seconds.", "Of these, the runs added for the analysis of the Fermi level (methods run: r²SCAN) used 84 vCPU-seconds.", "A calculation may also rest on runs that weren't added for it."]}}